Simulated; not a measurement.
{"step": "Mo(HF)(NH)* → Mo(NH)* + HF*", "face": "β-Mo₂N(001)", "about": "Part of a network of reactions for the thermal atomic layer deposition of Mo2N on itself. The slab was cut from the crystal at rev-vdW-DF2's lattice (a = 4.244, c = 7.987 Å), and is 10.3 Å thick, with its lowest 67% of atoms held and Mo and N outermost. In rev-vdW-DF2 it had the lowest surface energy of 12 endings with the film's own formula, of 8 low-index faces that aren't polar, each in its smallest cell. In rev-vdW-DF2's tests of this slab with Cl, CO and an adatom, a finer k-mesh than the energies' moved an energy of adsorption by up to 0.03 eV (1.3%), a wider cell (where the site was the same) by 0.01 eV (0.4%), and more held layers by 0.01 eV (0.6%), where the percentages are of those energies' mean size. In rev-vdW-DF2 3.5% of the bulk crystal's phonon modes are imaginary, down to 125i cm⁻¹, so it may distort, though this slab didn't. By that functional's static energies this ending would take up more N wherever the film is stable, so a lone fragment here binds to a face that would probably be partly covered. Vibrations are taken on a rigid slab, so by the reduced mass the stretch of a bond to one of its N, other than H's, can be a quarter or more too low. The film is taken to be this form of the crystal, though it may grow in another, or be amorphous.", "method": "Plane-wave PAW DFT in our DFT code. rev-vdW-DF2 made the structures and vibrations, from starts that learned potentials proposed, and r²SCAN+rVV10, optB88-vdW and RPBE are single points on those structures. optB88-vdW is close kin to rev-vdW-DF2, so their agreement shows little, and RPBE has no dispersion, so it binds large fragments too weakly. A star marks what is adsorbed. Each fragment is alone in its cell on a clean face, where a film that grows is crowded and rough. Energies are electronic, with no zero-point energy unless they say so. The slab is Mo72N36, with its lowest 72 atoms held, in a cell of 1.08 nm² by 27.5 Å, with a dipole correction. Its k-mesh is 2×2 shifted for structures and 3×3 shifted for energies, which are extrapolated from a Gaussian smearing of 0.2 eV. Each energy had a search for lower electronic states. rev-vdW-DF2's also tested for a magnet, and the other methods have spin only where it found one. Wavenumbers are with the slab held still, so by the reduced mass the stretch of a bond to one of its atoms is too low, by up to about half where that atom is much the lighter. Reactants and products are each at their lowest found, and apart, from runs that aren't among those timed here. Atoms count as bonded within 1.22 times the sum of their covalent radii plus 0.1 Å, and hollows of different stacking aren't told apart.", "search": "The learned potential PET-MAD began 18 scans and 40 guesses with the bonds half made, and refined the lowest, which it also tried at 24 other places. Another learned potential climbed from 32 copies of the lowest tops. DFT tried 2 of the lowest paths, and a lower one may exist. Moves between sites and conformers are taken to be faster than the step. One calculator jumped between all these structures, which is the likely cause of any warning on its trajectory's energy.", "known_errors": ["Against 15 barriers of small molecules on Ru, Rh, Ir and NiAl, derived from measurements (three are those of functionals that match molecular beams, one of them RPBE), the mean absolute error was 0.41 eV (46% of the mean size) in rev-vdW-DF2, 0.50 (55%) in r²SCAN+rVV10, 0.35 (39%) in optB88-vdW and 0.16 (18%) in RPBE. On average rev-vdW-DF2 put the 7 from the gas 0.56 eV (77%) too low, the 5 splittings on the surface 0.29 eV (31%) too low and the 3 recombinations 0.28 eV (22%) too high. In rev-vdW-DF2, 29 differences between them of over 0.2 eV (0.87 on average) were 58% off, and 86% had the right sign. So rev-vdW-DF2 missed our pass mark (0.2 eV and 25%, with differences under 50% off and 85% right in sign). RPBE met it. Trends between faces are barely tested. No measured case had a halogen, a precursor or a large ligand, or was on Mo or a silicide.", "In all 26 whole reactions that were checked against tabulated enthalpies (of metal halides, carbonyls and RuO₄), all four methods put the way from the gaseous precursor to the film too far uphill, by a mean 1.6 to 1.9 eV a molecule (47% to 57% of the mean size). Their spread doesn't show this error, and how it's shared among the steps is unknown.", "A random 162 steps were searched again on PET-MAD alone, about three times as hard and from another seed. In rev-vdW-DF2 its top was over 0.1 eV lower (about 14% of a typical barrier) in 24, and that much higher in 11. Only 10 of the lower ones were converged saddles that lead to the products, and those were at most 0.5 eV lower.", "As a test of the program alone, VASP made r²SCAN+rVV10 single points on the same structures for 1099 steps of smaller fragments without spin. Its barriers differed from our DFT code's by a mean 0.004 eV (0.6% of their mean size), and by at most 0.03."], "outcome": "The top is a saddle that was converged on DFT's forces, with a negative curvature along its mode. DFT relaxations from its two sides gave the structures before and after it. Those could stop at 0.05 eV/Å, so either may be a shelf and no true minimum.", "top_above_the_reactants_eV": {"rev-vdW-DF2": 0.37, "r²SCAN+rVV10": 0.41, "optB88-vdW": 0.35, "RPBE": 0.26, "range": "0.15 eV, 43% of their mean size (0.06 eV without RPBE)"}, "reaction_energy_eV": {"rev-vdW-DF2": 0.22, "r²SCAN+rVV10": 0.28, "optB88-vdW": 0.23, "RPBE": 0.18, "range": "0.10 eV, 44% of their mean size (0.06 eV without RPBE)", "signs": "agree"}, "rates": {"about": "By transition-state theory, at kT/h over the highest in free energy of the top and the two sides, with no tunnelling, diffusion or count of equivalent paths. Where two fragments meet, a constant is per site, and is to be multiplied by both coverages. The adsorbate's atoms vibrate harmonically on a rigid slab, with imaginary modes and those under 50 cm⁻¹ raised to that, which understates the entropy of what is loosely bound.", "°C": [200, 300, 400], "forward": {"rev-vdW-DF2_zero_point_change_to_the_top_eV": 0.02, "rev-vdW-DF2_prefactor_over_the_top_at_300_°C_per_s": "7.8e+12", "log10_rate_constant_per_s": {"rev-vdW-DF2": [8.7, 9.5, 10.0], "r²SCAN+rVV10": [8.3, 9.1, 9.7], "optB88-vdW": [8.9, 9.6, 10.1], "RPBE": [9.8, 10.4, 10.8], "range": [1.5, 1.3, 1.1], "range_without_RPBE": [0.6, 0.5, 0.4]}}, "backward": {"rev-vdW-DF2_zero_point_change_to_the_top_eV": 0.02, "rev-vdW-DF2_prefactor_over_the_top_at_300_°C_per_s": "2.6e+12", "log10_rate_constant_per_s": {"rev-vdW-DF2": [10.7, 11.0, 11.2], "r²SCAN+rVV10": [10.9, 11.2, 11.4], "optB88-vdW": [10.9, 11.2, 11.4], "RPBE": [11.3, 11.5, 11.6], "range": [0.6, 0.5, 0.4], "range_without_RPBE": [0.2, 0.2, 0.2]}}}, "in_rev-vdW-DF2": {"apart": {"Mo(HF)(NH)*": "Mo to 4 Mo; N to 2 Mo", "Mo(NH)*": "Mo to 4 Mo; N to 1 Mo", "HF*": "F to 1 Mo"}, "along_the_path": {"before": {"eV_against_the_top_on_the_structures_mesh": -0.32, "parting_Mo1–F2_Å": 2.22, "bonded": "Mo to 4 Mo; N to 2 Mo"}, "top": {"eV_against_the_top_on_the_structures_mesh": 0.0, "parting_Mo1–F2_Å": 3.18, "bonded": "Mo to 4 Mo; N to 2 Mo"}, "after": {"eV_against_the_top_on_the_structures_mesh": -0.16, "parting_Mo1–F2_Å": 3.63, "bonded": "Mo to 4 Mo and 1 N; F to 1 Mo; N to 2 Mo"}}, "at_the_top": {"bonds_to_the_slab_Å": {"Mo1–Mo(s)": [2.38, 2.46, 3.0, 3.11], "N4–Mo(s)": [2.15, 2.29]}, "own_bonds_Å": {"F2–H3": 0.98, "Mo1–N4": 1.94, "N4–H5": 1.03}, "bader_charge_e": -0.46, "bader_charges_e": {"Mo1": 0.61, "F2": -0.76, "H3": 0.58, "N4": -1.26, "H5": 0.37}, "work_function_eV": {"clean": 4.15, "with_it": 4.15}, "d_band_centre_of_the_bonded_atoms_when_clean_eV": -0.3, "largest_move_of_a_slab_atom_Å": 0.23, "wavenumbers_cm-1": "90i 56 103 124 142 189 228 341 412 536 572 624 697 3007 3352", "structure_Å": "Mo1 0.00 0.00 1.40; F2 -1.63 -2.48 2.54; H3 -2.00 -1.94 1.82; N4 -0.02 1.93 1.55; H5 0.07 2.59 2.34; Mo(s) -1.46 -0.68 -0.36; Mo(s) 1.44 2.25 -0.19; Mo(s) -1.27 2.22 -0.18; Mo(s) 1.73 -0.64 -0.23"}}, "doubts": ["Some of these results are doubtful; see the notes after them."], "notes_on_the_results": {"doubts": ["Mo(NH)* had the program's warning on its electronic state: density in vacuum."]}, "run_times": ["a search for a fragment's poses with the learned potential PET-MAD (113 atoms): 735 s on 16 vCPUs (AMD EPYC).", "a search for a step's saddles with the learned potential PET-MAD (113 atoms): 2,014 s on 16 vCPUs (Intel Xeon).", "rev-vdW-DF2 search for a saddle and its ends in our DFT code, with the learned potential PET-MAD choosing the steps, 2 runs (113 atoms): 1,516 to 6,486 s each on 16 vCPUs (Intel Xeon).", "rev-vdW-DF2 relaxation of a slab in our DFT code (108 atoms): 56 s on 16 vCPUs (AMD EPYC).", "rev-vdW-DF2 single point on a slab in our DFT code, with a search for lower electronic states, 3 runs (108 to 113 atoms): 31 to 1,487 s each on 16 vCPUs (AMD EPYC, Intel Xeon).", "r²SCAN+rVV10 single point on a slab in our DFT code, with a search for lower electronic states, 2 runs (108 to 113 atoms): 227 to 625 s each on 16 vCPUs (AMD EPYC, Intel Xeon).", "optB88-vdW single point on a slab in our DFT code, with a search for lower electronic states, 2 runs (108 to 113 atoms): 94 to 95 s each on 16 vCPUs (AMD EPYC, Intel Xeon).", "RPBE single point on a slab in our DFT code, with a search for lower electronic states, 2 runs (108 to 113 atoms): 122 to 126 s each on 16 vCPUs (Intel Xeon).", "searches for saddles and their ends with a learned potential, and not DFT (113 atoms): 34 s on one shared H100.", "rev-vdW-DF2 force constants of an adsorbate by finite differences in our DFT code (113 atoms): 677 s on 16 vCPUs (AMD EPYC)."]}